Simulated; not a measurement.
{"formula": "LaY9Sc2", "space_group": "P4/mmm", "property": "a calculation that gave no result", "of": {"calculation": "a calculation of field gradients", "settings": {"element": "Sc", "spin_orbit": false}}, "method": {"name": "a calculation of field gradients, for the crystal as relaxed in r²SCAN", "program": "dft"}, "caution": "The crystal's structure or ground state is in some doubt; see the notes after the results.", "structure": {"cell": {"a": 5.059, "c": 15.195}, "sites": [["La", "1a", 0, 0, 0], ["Y", "1c", 0.5, 0.5, 0], ["Y", "2e", 0, 0.5, 0.5], ["Y", "2h", 0.5, 0.5, 0.3391], ["Y", "4i", 0, 0.5, 0.1769], ["Sc", "2g", 0, 0, 0.3367]], "relaxed_in": "r²SCAN", "starting_structure": "a calculated one from the Alexandria database"}, "ground_state": {"method": "r²SCAN", "program": "dft", "energy_above_hull_meV_per_atom": 76, "magnetic_order": "antiferromagnetic"}, "notes_on_the_results": {"notes": ["The electrons settled in another state when they were calculated again.", "The remaining notes are on the crystal's structure and ground state.", "DFT often gives a metal weak moments that the real one lacks, so this one's may not be real.", "In its magnetic order, a distortion shifts atoms by up to 0.02 Å, which is averaged out in the structure that is given."]}, "run_times": {"this_calculation": ["r²SCAN single point with electric field gradients (24 atoms, 252 k-points, spin-polarised): 20 min on 32 vCPUs (AMD EPYC).", "r²SCAN single point with electric field gradients, 2 runs (24 atoms, 144 k-points, spin-polarised): 28 min each on 16 vCPUs (AMD EPYC).", "Together these used 26 vCPU-hours."]}}